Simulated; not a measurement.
{"formula": "SeICl", "space_group": "P1", "property": "Bader charges", "method": {"name": "r²SCAN+rVV10, with Bader's analysis of the density", "program": "our DFT code", "known_error": "In our tests on over 100 crystals, our DFT code's and VASP's mean charges of an element differed by 0.01 e in the median, and by about 0.3 e at most, in perchlorates, where our DFT code's match a calculation with all the electrons."}, "notes": ["Sites are numbered by element in the order of the structure's list, and are given only where an element's atoms differ by 0.05 e or more.", "A Bader charge is not an oxidation state: in a salt it's usually smaller, and in an alloy it also counts how the atoms share the space.", "Our own script averages the atoms' charges, and gives any maximum of the density on a bond between two like atoms of a non-metal or metalloid to those atoms.", "The values leave out spin–orbit coupling."], "caution": "The crystal's structure or ground state is in some doubt; see the notes after the results.", "values": {"mean_charges_e": {"Se": 0.26, "I": 0.17, "Cl": -0.43}, "charges_of_unlike_sites_e": {"Se1": 0.42, "Se2": 0.11, "Cl1": -0.5, "Cl2": -0.37}, "mean_basin_volumes_Å3": {"Se": 27.1, "I": 42.4, "Cl": 32.2}}, "structure": {"cell": {"a": 5.619, "b": 6.479, "c": 5.993, "alpha": 81.5, "beta": 86.54, "gamma": 86.28}, "sites": [["Se", "1a", 0, 0, 0], ["Se", "1a", 0.1476, 0.3192, 0.0653], ["I", "1a", 0.239, 0.5446, 0.6745], ["I", "1a", 0.7592, 0.5326, 0.1685], ["Cl", "1a", 0.3658, 0.811, 0.2798], ["Cl", "1a", 0.7169, 0.1221, 0.769]], "relaxed_in": "r²SCAN+rVV10", "starting_structure": "a calculated one from the Open Quantum Materials Database"}, "ground_state": {"method": "r²SCAN+rVV10", "program": "our DFT code", "energy_above_hull_meV_per_atom": 50, "magnetic_order": "none"}, "notes_on_the_results": {"notes": ["The basins leave out 5% of the cell, where the density is under 0.001 electrons per bohr³.", "The remaining notes are on the crystal's structure and ground state.", "At its size, the gap in r²SCAN+rVV10 is typically 20 to 40% too narrow, by our tests, and can be under half the real one."]}, "run_times": {"this_property": ["Our DFT code, r²SCAN+rVV10 single point with Bader charges (6 atoms, 192 k-points): 17 s on 16 vCPUs (Intel Xeon)."]}}